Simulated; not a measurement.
{"formula": "Cs3CoI5", "space_group": "Pnma", "property": "electric field gradients and quadrupole couplings", "method": {"name": "r²SCAN+U+rVV10 (U = 2.3 eV on Co)", "program": "dft", "known_error": "In our tests on 74 crystals, none a known magnet or with a U, 83 quadrupole couplings lay typically 10% from the measured ones, but small ones can be far off, and in four salts with nearly degenerate d orbitals Fe's Mössbauer splittings were mostly 1.6 to 3 times too large."}, "notes": ["The gradients are for atoms at rest. Vzz is the tensor's principal value of largest size. A coupling is the size of eQVzz/h, for the isotope's tabulated quadrupole moment Q (Stone, IAEA, INDC(NDS)-0833, 2021). A site's number counts its element's sites in the structure's order.", "Spin–orbit coupling is left out, which can move the gradients at and beside I. In our tests it moved some heavy elements' by next to nothing, and Bi's in Bi₂Se₃ by over half.", "The gradients are those of the magnetic state, whose order, uneven filling of the orbitals or slight distortion can give a site a gradient or an asymmetry that the structure's symmetry forbids. Where it makes a site's atoms differ, the largest is given. An NQR line leaves out the hyperfine field of that order, which would split it.", "The remaining notes are on the crystal's structure and ground state.", "In our tests on five chlorides and bromides, the gap in r²SCAN with a U was up to 1.5 eV too narrow.", "With spin–orbit coupling a gap in r²SCAN+U+rVV10 is usually too narrow, so it needn't be nearer the real one than the gap without.", "r²SCAN+U+rVV10 can choose the wrong magnetic order, or give one to a crystal that really has none."], "caution": "The crystal's structure or ground state is in some doubt; see the notes after the results.", "structure": {"cell": {"a": 9.863, "b": 11.608, "c": 14.484}, "sites": [["Cs", "4c", 0.0842, 0.25, 0.0469], ["Cs", "8d", 0.0784, 0.0129, 0.3267], ["Co", "4c", 0.1876, 0.25, 0.6051], ["I", "4c", 0.1396, 0.25, 0.7821], ["I", "4c", 0.3258, 0.25, 0.264], ["I", "4c", 0.4652, 0.25, 0.9921], ["I", "8d", 0.1913, 0.5578, 0.0629]], "relaxed_in": "r²SCAN+U+rVV10 (U = 2.3 eV on Co)", "starting_structure": "a measured one from the Crystallography Open Database"}, "values": {"sites": {"Cs1": {"Vzz_1e21_V_per_m2": -2.29, "asymmetry": 0.48, "isotope": "133Cs", "quadrupole_coupling_size_MHz": 0.19, "highest_NQR_line_MHz": 0.04}, "Cs2": {"Vzz_1e21_V_per_m2": -3.18, "asymmetry": 0.29, "isotope": "133Cs", "quadrupole_coupling_size_MHz": 0.264, "highest_NQR_line_MHz": 0.056}, "Co": {"Vzz_1e21_V_per_m2": 1.62, "asymmetry": 0.17, "isotope": "59Co", "quadrupole_coupling_size_MHz": 16.4, "highest_NQR_line_MHz": 3.51}, "I1": {"Vzz_1e21_V_per_m2": 26.0, "asymmetry": 0.19, "Vzz_axis": "towards a neighbouring Co", "isotope": "127I", "quadrupole_coupling_size_MHz": 432, "highest_NQR_line_MHz": 129}, "I2": {"Vzz_1e21_V_per_m2": -4.93, "asymmetry": 0.17, "Vzz_axis": "at 63° to its shortest bond (to Cs)", "isotope": "127I", "quadrupole_coupling_size_MHz": 82.0, "highest_NQR_line_MHz": 24.5}, "I3": {"Vzz_1e21_V_per_m2": 25.6, "asymmetry": 0.13, "Vzz_axis": "towards a neighbouring Co", "isotope": "127I", "quadrupole_coupling_size_MHz": 425, "highest_NQR_line_MHz": 127}, "I4": {"Vzz_1e21_V_per_m2": 26.0, "asymmetry": 0.06, "Vzz_axis": "towards a neighbouring Co", "isotope": "127I", "quadrupole_coupling_size_MHz": 433, "highest_NQR_line_MHz": 130}}}, "ground_state": {"method": "r²SCAN+U+rVV10", "program": "dft", "energy_above_hull_meV_per_atom": 0, "magnetic_order": "antiferromagnetic"}, "notes_on_the_results": {"notes": ["By Löwdin's projections, I1's p orbital along the axis of Vzz holds 1.71 electrons, and the two across it 1.86 each on average; I3's p orbital along the axis of Vzz holds 1.70 electrons, and the two across it 1.83 each on average; I4's p orbital along the axis of Vzz holds 1.70 electrons, and the two across it 1.85 each on average. These counts move charge from anions to cations, so they compare only between sites with like neighbours, and to about 0.03 electron. In our tests an imbalance of under 0.2 electron followed the gradient poorly.", "The remaining notes are on the crystal's structure and ground state.", "The electrons with a U may settle in several states, and this is the lowest that a search found in this cell.", "The ground state's band edges weren't searched for again with spin–orbit coupling, so its gap with that may be too wide."]}, "run_times": {"this_property": ["r²SCAN+U+rVV10 single point with electric field gradients (36 atoms, 24 k-points, spin-polarised): 5.0 min on 16 vCPUs (AMD EPYC).", "r²SCAN+U+rVV10 single point (36 atoms, 24 k-points, spin-polarised): 6.0 min on 16 vCPUs (AMD EPYC).", "Together these used 2.9 vCPU-hours."]}}